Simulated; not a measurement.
{"formula": "La2S3", "space_group": "Pnma", "property": "sound speeds, the Debye temperature, and rough estimates of the thermal conductivity", "method": {"name": "Christoffel's equation for sound, starting from the crystal as relaxed in BLYP", "program": "dft", "run_in": "BLYP", "by_quantity": ["Debye temperature, longitudinal speed of sound, transverse speed of sound: BLYP, from the elastic constants"], "in_general": "The elastic constants, from strained cells in the ground state's own method, give the speeds and the Debye temperature. Cahill's model gives the conductivity of a glass, and Slack's formula a rough one for the crystal, with no scattering calculated and the anharmonicity guessed from Poisson's ratio. In our test on 51 measured crystals, with r²SCAN's elastic constants, Slack's was typically off by a factor of 2.6, either way. The ground state's own program gives the stresses. Our own scripts fit the elastic constants to them, and apply the published formulas."}, "values": {"longitudinal_sound_speed_of_a_polycrystal_in_km/s": 4.51, "shear_sound_speed_of_a_polycrystal_in_km/s": 2.34, "Debye_mean_of_the_sound_speeds_in_km/s": 2.6, "highest_sound_speed_in_any_direction_in_km/s": 5.1, "lowest_sound_speed_in_any_direction_in_km/s": 1.82, "acoustic_impedance_of_a_polycrystal_in_MRayl": 21.0, "Debye_temperature_from_the_elastic_constants_in_K": 259, "least_lattice_thermal_conductivity_at_300_K_by_Cahill's_model_in_W/(m_K)": 0.54, "lattice_thermal_conductivity_at_300_K_by_Slack's_formula_in_W/(m_K)": 1.5}, "structure": {"cell": {"a": 7.816, "b": 4.22, "c": 16.209}, "sites": [["La", "4c", 0.1474, 0.25, 0.2058], ["La", "4c", 0.2642, 0.25, 0.9568], ["S", "4c", 0.0159, 0.25, 0.3921], ["S", "4c", 0.1477, 0.25, 0.7809], ["S", "4c", 0.3724, 0.25, 0.5679]], "relaxed_in": "BLYP", "starting_structure": "a measured one from the Crystallography Open Database"}, "notes_on_the_results": {"notes": ["Sound, from the elastic constants by the DFT code's BLYP: in a polycrystal 4.51 km/s lengthwise and 2.34 in shear, from a bulk modulus of 60.9 GPa, a shear modulus of 25.4 GPa and a density of 4.65 g/cm³. Its acoustic impedance is 21.0 MRayl.", "The three waves' speeds in km/s are 3.96, 2.49 and 2.42 along a; 5.10, 2.49 and 2.39 along b; 4.43, 2.42 and 2.39 along c. Over all directions they range from 1.82 to 5.10.", "Debye temperature: 259 K, from a mean speed of 2.60 km/s, which is over the single crystal's directions and weights the slowest waves most.", "Cahill's model gives 0.54 W/(m K) at 300 K for the conductivity that its lattice would have as a glass, which is roughly the least that it could have.", "Slack's formula gives 1.5 W/(m K) at 300 K, for 20 atoms in the primitive cell and a Grüneisen parameter of 1.88, which is only guessed from Poisson's ratio, 0.32. No scattering of phonons was calculated."]}, "run_times": {"this_calculation": ["BLYP relaxation in a fixed cell for the elastic constants, 7 runs (20 atoms, 36 k-points): from 6 s (1 step) to 39 s (5 steps) on 16 vCPUs, summing to 2.0 min."]}}